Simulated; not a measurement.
{"formula": "La4AuIn", "space_group": "P2_1/m", "property": "orbital make-up of the electronic states", "method": {"name": "r²SCAN, with Löwdin's projections of the states", "program": "our DFT code", "known_error": "In our tests on 61 crystals, our DFT code and VASP agreed within 0.05 eV on a centre and 1 point on a share nine times in ten, but another choice of orbitals often changes a share by 10 to 60% of itself, and typically moves a centre by 0.1 eV, or by 0.3 for an early metal's d and 0.7 for a metal's p."}, "notes": ["Our DFT code projects the states on free atoms' orbitals, made orthogonal by Löwdin's method, and our own script averages over energy, so counts and shares are approximate.", "A shell's centre is the mean energy of the middle 80% of its filled states, over all its element's atoms, and its marks are the means around their 10% and 90% points. Its count includes its share of the bonds, so a formally empty shell has one too.", "Energies are from the Fermi level, and states are counted down to −12 eV, or −17 for La 5d, In 5s and In 5p. A shell may have gaps between its marks, so its centre is a mean and needn't be a level. Weight in a distant band can pull a mark far out, and the centre too.", "Densities of states are of both spins, and are converged to about 5%, except beside narrow peaks and in dips. Those at the Fermi level are averaged over about 0.1 eV, so beside a steep edge they take in its tail.", "The rest of the states lies in shells that aren't named, such as most elements' outer s, or in no orbital, as between the atoms. Most metals' empty p shells aren't projected on, so their neighbours' counts and shares take in part of that weight.", "The d shell of La is wide enough to take in part of the neighbours' states, so its weight in the filled states and at the Fermi level can be too high.", "The f shell of La is empty in the free atom, so its count is mixed in from other states, and its weight in the filled states and at the Fermi level depends much on the projection.", "These states are calculated without spin–orbit coupling, which would split Au 5d and In 5p."], "values": {"filled_shells": {"La 5d": {"electrons_per_atom": 2.2, "centre_eV": -1.33, "lower_mark_eV": -4.8, "upper_mark_eV": -0.2}, "La 4f": {"electrons_per_atom": 0.1, "centre_eV": -1.11, "lower_mark_eV": -4.7, "upper_mark_eV": -0.1}, "Au 5d": {"electrons_per_atom": 9.5, "centre_eV": -4.86, "lower_mark_eV": -5.2, "upper_mark_eV": -4.5}, "In 5s": {"electrons_per_atom": 1.2, "centre_eV": -5.31, "lower_mark_eV": -5.6, "upper_mark_eV": -4.2}, "In 5p": {"electrons_per_atom": 2.1, "centre_eV": -1.33, "lower_mark_eV": -2.0, "upper_mark_eV": -0.4}}, "states_at_the_fermi_level_per_eV_per_atom": 1.01, "mean_states_per_eV_per_atom_in_ranges_from_the_fermi_level": {"−1.5 to 0 eV": 0.97, "−0.3 to 0 eV": 1.11, "0 to 0.3 eV": 0.96, "0 to 1.5 eV": 1.41}, "shares_at_the_fermi_level_percent": {"La 5d": 71, "In 5p": 8, "La 4f": 7, "Au 5d": 2, "the rest": 12}, "states_at_the_fermi_level_per_eV_per_atom_of_its_element": {"La 5d": 1.07, "La 4f": 0.11, "Au 5d": 0.094, "In 5s": 0.029, "In 5p": 0.47}}, "structure": {"cell": {"a": 5.659, "b": 7.373, "c": 9.218, "beta": 98.93}, "sites": [["La", "2e", 0.1766, 0.25, 0.0483], ["La", "2e", 0.7905, 0.25, 0.6227], ["La", "4f", 0.323, 0.5225, 0.7262], ["Au", "2e", 0.6604, 0.25, 0.9444], ["In", "2e", 0.2265, 0.25, 0.4134]], "relaxed_in": "r²SCAN", "starting_structure": "a calculated one from the Alexandria database"}, "ground_state": {"method": "r²SCAN", "program": "our DFT code", "energy_above_hull_meV_per_atom": 37, "magnetic_order": "none"}, "notes_on_the_results": {"notes": ["Within 1.5 eV of the Fermi level the density of states, per eV and atom and averaged over about 0.1 eV, is highest (1.99) at +1.20 eV. Within 1.5 eV of the Fermi level it is lowest (0.78) at −1.00 eV."]}, "run_times": {"this_property": ["Our DFT code, r²SCAN single point with density of states (12 atoms, 140 k-points, 864-point k-mesh for the density of states): 84 s on 16 vCPUs (AMD EPYC)."]}}